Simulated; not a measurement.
{"formula": "Ba4GeBr4", "space_group": "C2/m", "property": "spin–orbit splittings at the band edges", "method": {"name": "r²SCAN with spin–orbit coupling", "program": "dft", "known_error": "In our tests on 11 semiconductors with no atom heavier than tellurium, r²SCAN's split-off energies were typically 5% under the measured ones (in Carrier and Wei, arXiv:cond-mat/0403409), while its gaps are usually too narrow, and its spin splittings have had only one test against measurement (Sakano et al., arXiv:1205.3005)."}, "notes": ["The bands, and so the gap, were made self-consistent with spin–orbit coupling, with no atom moved.", "The crystal has an inversion, which with time reversal keeps every level twofold, so no band's spins are split.", "Coordinates of k are in the reciprocal axes of the conventional cell."], "caution": "The crystal's structure or ground state is in some doubt; see the notes after the results.", "structure": {"cell": {"a": 16.396, "b": 4.945, "c": 8.915, "beta": 108.81}, "sites": [["Ba", "4i", 0.1666, 0, 0.2965], ["Ba", "4i", 0.417, 0, 0.1543], ["Ge", "2a", 0, 0, 0], ["Br", "4i", 0.2363, 0, 0.8221], ["Br", "4i", 0.389, 0, 0.5212]], "relaxed_in": "r²SCAN+rVV10", "starting_structure": "a calculated one from the Alexandria database"}, "values": {"r²SCAN_gap_without_the_coupling_eV": 0.72, "r²SCAN_gap_with_the_coupling_eV": 0.72, "valence_top_at": "Γ", "conduction_bottom_at": "zone-boundary point k = (1, 0, 0)", "valence_spin_splitting_meV": 0, "valence_spin_splitting_coefficient_α_eV_Å": 0, "conduction_spin_splitting_meV": 0, "conduction_spin_splitting_coefficient_α_eV_Å": 0}, "ground_state": {"method": "r²SCAN+rVV10", "program": "dft", "energy_above_hull_meV_per_atom": 11, "magnetic_order": "none"}, "notes_on_the_results": {"notes": ["Without the coupling, neither edge is a threefold level that lies clear of the other bands, so no split-off energy is given.", "The remaining notes are on the crystal's structure and ground state.", "The crystal's relaxation moved far from the starting structure.", "At its size, the gap in r²SCAN+rVV10 is typically 20 to 40% too narrow, by our tests, and can be under half the real one."]}, "run_times": {"this_property": ["r²SCAN single point, 2 runs (9 atoms): 13 s (36 k-points) and 25 s (120 k-points) on 4 vCPUs (Intel Xeon).", "r²SCAN single point with band energies (9 atoms, 80 k-points, bands at 137 k-points): 13 s on 16 vCPUs (Intel Xeon).", "r²SCAN single point with band energies (9 atoms, 80 k-points, bands at 15 k-points): 16 s on 4 vCPUs (Intel Xeon).", "r²SCAN+SOC single point with band energies (9 atoms, 60 k-points, with a search for the band edges over many further k-points): 28 s on 16 vCPUs (Intel Xeon).", "Together these used 15 vCPU-minutes."]}}